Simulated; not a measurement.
{"formula": "La6GeP2Se3", "space_group": "C2/m", "property": "plasma frequency and Fermi velocity", "method": {"name": "r²SCAN+rVV10", "program": "The DFT code and BoltzTraP2 26.3.1", "known_error": "In our tests on 28 metals, its plasma frequencies missed the measured ones by 13% in the median and were mostly too high, most of all in the magnets Fe and FeSn, at 1.7 and 2.6 times the measured."}, "notes": ["BoltzTraP2 interpolated the bands from 3692 irreducible k-points. The sums over the Fermi surface are at 300 K, without spin–orbit coupling. The plasma frequency is Drude's, unscreened. All electrons are taken to have one mean free path λ, which isn't calculated. Correlations that make electrons heavier are left out."], "structure": {"cell": {"a": 18.858, "b": 4.307, "c": 8.661, "beta": 103.74}, "sites": [["La", "4i", 0.1644, 0, 0.0922], ["La", "4i", 0.1701, 0, 0.5745], ["La", "4i", 0.4967, 0, 0.7546], ["Ge", "2a", 0, 0, 0], ["P", "4i", 0.3321, 0, 0.6648], ["Se", "2c", 0, 0, 0.5], ["Se", "4i", 0.3332, 0, 0.1678]], "relaxed_in": "r²SCAN+rVV10", "starting_structure": "a calculated one from the Alexandria database"}, "values": {"plasma_frequency_eV": 3.52, "rms_fermi_velocity_1e5_m_per_s": 6.46, "resistivity_times_mean_free_path_1e-16_ohm_m2": 26.1, "lowest_plasma_frequency_eV": 3.37, "highest_plasma_frequency_eV": 3.63, "resistivity_times_mean_free_path_along_best_axis_1e-16_ohm_m2": 24.6, "resistivity_times_mean_free_path_along_worst_axis_1e-16_ohm_m2": 28.0}, "ground_state": {"method": "r²SCAN+rVV10", "program": "dft", "energy_above_hull_meV_per_atom": 2, "magnetic_order": "none"}, "notes_on_the_results": {"notes": ["The plasma frequency is 3.63 eV along b, 3.55 at 24° from [101] and 3.37 at 18° from [10−1], with a root mean square of 3.52. On their own k-mesh, these sums have 0.32 states per eV and atom at the Fermi level.", "The resistivity times λ is 24.6 × 10⁻¹⁶ Ω m² along b, 25.8 at 32° from the normal to the ab plane and 28.0 at 10° from [10−1], with a harmonic mean of 26.1."]}, "run_times": {"this_property": ["r²SCAN+rVV10 single point with band energies, 11 runs (12 atoms, 135 k-points): from 12 s (bands at 69 k-points) to 76 s (bands at 1,230 k-points) on 16 vCPUs (AMD EPYC), summing to 8.2 min.", "BoltzTraP2, band interpolation and Boltzmann transport, 4 runs (12 atoms, 4 bands): from 3 s (69 irreducible k-points) to 8 s (1,171 irreducible k-points) on 4 vCPUs (AMD EPYC), summing to 17 s.", "BoltzTraP2, band interpolation and Boltzmann transport (12 atoms, 4 bands, 3,692 irreducible k-points): 1.9 min on 32 vCPUs (AMD EPYC).", "Together these used 3.2 vCPU-hours."]}}